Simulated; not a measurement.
{"formula": "Ba3Ir", "space_group": "Cmmm", "property": "Mössbauer parameters", "of": {"nucleus": "193Ir"}, "method": {"name": "r²SCAN+rVV10", "program": "our DFT code", "known_error": "In our tests its isomer shifts missed 7 measured ones by 0.12 mm/s on average, of a range of 2.5, but none was in an alloy."}, "notes": ["The parameters are for atoms at rest. They are calculated with harder PAW data than usual. Velocities are for the γ ray of 73 keV. The splitting has the sign of eQVzz, for the ground level's tabulated quadrupole moment Q of +751 mb (Stone, IAEA, INDC(NDS)-0833, 2021).", "The isomer shift is against Ir metal, from the density at the nucleus by a straight line that is fitted to the measured shifts of 7 sites. So few sites make the known error itself unsure, and five of them are complex ions, which we calculated in salts of our own choice. We have compared this nucleus's splitting with measurement in only one oxide, where they agreed.", "Spin–orbit coupling is left out, which can move the gradients at and beside Ir. In our tests it moved some heavy elements' by next to nothing, and Bi's in Bi₂Se₃ by over half.", "In our repeats, our DFT code's and VASP's largest splittings of this nucleus differed by over a quarter in 8 of 34 crystals."], "values": {"sites": {"Ir": {"isomer_shift_mm_per_s": 3.13}}}, "structure": {"cell": {"a": 6.234, "b": 14.037, "c": 4.455}, "sites": [["Ba", "2a", 0, 0, 0], ["Ba", "4j", 0, 0.3562, 0.5], ["Ir", "2b", 0.5, 0, 0]], "relaxed_in": "r²SCAN+rVV10", "starting_structure": "a calculated one from the Alexandria database"}, "ground_state": {"method": "r²SCAN+rVV10", "program": "our DFT code", "energy_above_hull_meV_per_atom": 78, "magnetic_order": "none"}, "notes_on_the_results": {"notes": ["By Löwdin's projections, Ir's d orbitals hold 8.35 electrons, and dxy + dx²−y² − (dxz + dyz)/2 − dz² is +0.03, with z along the axis of Vzz. These counts move charge from anions to cations, so they compare only between sites with like neighbours, and to about 0.03 electron. A positive imbalance makes Vzz more positive, but uneven p orbitals, which aren't counted, often outweigh it.", "The remaining notes are on the crystal's structure and ground state.", "Another structure of this formula, one from Alexandria in space group P6_3/mcm, lies 30 meV per atom below the crystal."]}, "run_times": {"this_property": ["Our DFT code, r²SCAN+rVV10 single point with electric field gradients, 2 runs (4 atoms, 800 eV cutoff): 50 s (1,944 k-points) and 1.7 min (4,992 k-points) on 16 vCPUs (Intel Xeon).", "Our DFT code, r²SCAN+rVV10 single point (4 atoms, 1,152 k-points): 15 s on 16 vCPUs (Intel Xeon).", "Together these used 45 vCPU-minutes."]}}